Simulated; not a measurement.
{"formula": "KPO3", "space_group": "P2_1/c", "property": "point defect", "of": {"defect": "interstitial H"}, "method": {"name": "r²SCAN supercell at one k-point, searched from several starting structures in PBEsol, corrected for its size, and set against HSE06's band edges", "program": "VASP 6.6.1, with our DFT code for the band edges and the permittivity, and pydefect 0.10.1 for the correction"}, "notes": ["Charges from +1 to −1 were calculated, in a supercell of 120 atoms whose images lie 11.9 Å apart. There, at one mean-value k-point, away from Γ, VASP relaxed eleven defect structures with PBEsol, and then, with r²SCAN, the best at each charge that the defect held. A relaxation stops, often at its first step in the second functional, once it is predicted to gain under 4 meV more in the first or 8 meV in the second, and that gain is counted. One that runs out of steps may have up to 50 meV left. The size correction (after Kumagai and Oba) uses a static permittivity of 4.8 to 5.5 by axis.", "Only its likeliest places were calculated, so a lower one may have been missed. Only the nearest neighbours are listed, so longer bonds may be left out. HSE06 often makes so wide a gap too narrow, by a few tenths of an eV or, in the widest, by over 2 eV, so levels may lie further from one edge or both than is given, and one just inside the true gap may be missed. The edges' error also passes into the formation energies of charged states, and of those with a shallow or localised carrier.", "The remaining notes are on the crystal's structure and ground state.", "The gap in r²SCAN is typically 20 to 30% too narrow, by our tests."], "caution": "Some of these results are doubtful; see the notes after them.", "structure": {"cell": {"a": 7.371, "b": 11.976, "c": 11.913, "beta": 114.96}, "sites": [["K", "4e", 0.0746, 0.1425, 0.4198], ["K", "4e", 0.2282, 0.082, 0.8784], ["K", "4e", 0.3056, 0.744, 0.9002], ["P", "4e", 0.2495, 0.171, 0.1769], ["P", "4e", 0.2825, 0.5715, 0.6541], ["P", "4e", 0.3914, 0.5549, 0.1638], ["O", "4e", 0.1037, 0.2379, 0.2045], ["O", "4e", 0.1526, 0.6617, 0.6644], ["O", "4e", 0.1614, 0.045, 0.1437], ["O", "4e", 0.2727, 0.5484, 0.0278], ["O", "4e", 0.2846, 0.5737, 0.2439], ["O", "4e", 0.3175, 0.2096, 0.0824], ["O", "4e", 0.36, 0.5768, 0.5576], ["O", "4e", 0.439, 0.1505, 0.3094], ["O", "4e", 0.4678, 0.5553, 0.79]], "relaxed_in": "r²SCAN", "starting_structure": "a measured one from the Crystallography Open Database"}, "values": {"host_band_gap_eV": 7.04, "stable_charges": null, "transition_levels": [{"charges": "+1/0", "above_valence_band_eV": null, "below_conduction_band_eV": null}, {"charges": "0/-1", "above_valence_band_eV": null, "below_conduction_band_eV": null}], "formation_energy_with_fermi_level_at_valence_band_top_eV": {"+1": -2.48, "0": null, "-1": 6.14}, "formation_energy_with_fermi_level_in_mid_gap_eV": null, "growth_for_these_energies": {"favours_the_defect": "most", "chemical_potentials_from_elements_at_0_K_eV": {"H": -0.71}, "in_equilibrium_with": ["H₂ gas at 1000 K and 1 bar"]}, "unpaired_electrons": {"+1": 0, "0": 1, "-1": 0}}, "ground_state": {"method": "r²SCAN", "program": "our DFT code", "energy_above_hull_meV_per_atom": 0, "magnetic_order": "none"}, "notes_on_the_results": {"notes": ["Aligned by the mean electrostatic potential, HSE06's valence-band top lies 0.84 eV below r²SCAN's, and its conduction-band bottom 0.29 eV above r²SCAN's, whose gap is 5.90 eV with the supercell's settings. Unless it is said below, a deep level stays put while those edges move, so its depth changes by that edge's shift.", "At a charge of +1, it has 2 O at 1.16 to 1.22 Å, and 2 O atoms have moved 0.8 to 0.9 Å towards it. At a charge of −1, it has 1 P at 1.40 Å, and one P atom has moved 0.9 Å towards it. At a charge of 0 the defect has the localised electron. 31% of its orbital is on one P, with 55% in all on three O nearby. The P's 4 bonds to O, of 1.47 to 1.59 Å, lengthen by between 0.04 and 0.49 Å. At one O, the angle between its two bonds closes from 131° to 113°. Another bond of 1.22 Å, between one H and one O, lengthens by 0.38 Å.", "The following capture's numbers are only for information, and aren't settled, since the energy of one of its two charges isn't. At a charge of 0 the defect can capture a hole from the valence-band top, which frees 4.27 eV. The atoms then move, by 5.4 amu^½ Å in mass-weighted distance, and give 3.58 eV to phonons, so the emission peaks at 0.70 eV. Of that relaxation, 0.38 eV is the correction for the cell's size, mostly for the ions' polarisation beyond it. The motion and its forces are only those within the cell. By the forces that set off that motion, the phonons' mean energy is 49 meV, and so the Huang–Rhys factor is 74. That makes the band 0.98 eV wide at half its height in the cold, and 1.15 eV at 300 K. The two states' parabolas cross 0.03 eV up, which is the classical barrier to capture without light. Any error in HSE06's gap passes into these energies.", "At a charge of 0 the electron is loosely trapped. In our tests such ones came out up to 1.1 eV deeper than in HSE06, so that charge's energy and levels aren't settled. That charge may be the lowest in mid-gap, so the energy there isn't settled.", "These numbers aren't settled, and are only for information. The charges that came out stable are +1, 0 and −1. With the Fermi level at the valence-band top, the formation energy came out at 1.79 eV at a charge of 0. A localised carrier's energy is from an orbital of the distorted cell without it, and moves with its band edge from r²SCAN to HSE06. Counted from the valence-band top, the runs put the level (+1/0) at 4.28 eV and the level (0/−1) at 4.34 eV. In mid-gap the formation energy came out at 1.04 eV.", "H₂ is taken as no richer than at 1000 K and 1 bar, and all else is at 0 K. Steam and hydrogen's other gaseous compounds are counted only as solids at 0 K, so in a crystal that hydrogen reduces easily the true formation energy is higher. With the Fermi level less than 2.48 eV above the valence-band top, or less than 0.90 eV below the conduction-band bottom, its energy is below zero, so it would form until it had pushed the Fermi level back.", "Another form of this crystal is 5 meV per atom lower, so this one may be unstable to a distortion that this supercell can't hold."], "on_the_method": {"known_error": "This sort of defect wasn't checked systematically, but donors' levels deeper than 0.1 eV were 0.4 eV from measured ones on average, and anion vacancies' 0.6 eV; formation energies were 0.5 eV off for Schottky and Frenkel pairs, nearly all in halides, and a like calculation of neutral oxygen vacancies was 0.8 eV off."}}, "run_times": {"this_property": ["Our DFT code, r²SCAN single point (60 atoms, 12 k-points): 10 s on 16 vCPUs (Intel Xeon).", "Our DFT code, HSE06 single point with band energies (60 atoms, 6 k-points, bands at 1 k-point): 5.4 min on 32 vCPUs (AMD EPYC).", "Our DFT code, r²SCAN single point with band energies (60 atoms, 24 k-points, bands at 4 k-points): 31 s on 16 vCPUs (Intel Xeon).", "Our DFT code, r²SCAN DFPT Γ-point phonons, permittivity and Born charges with their ground state (60 atoms, 12 k-points, further k-points of its own for the field's response): 4.8 min on 16 vCPUs (Intel Xeon).", "pydefect, finite-size charge corrections, 15 runs: 2 to 6 s each on 4 vCPUs, summing to 42 s.", "Its runs, timed or not, include those on the perfect crystal, and any on an element, but not those behind its hull of competing phases."]}}